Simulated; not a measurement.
{"formula": "EuMn4Al8", "space_group": "I4/mmm", "property": "Bader charges", "method": {"name": "r²SCAN, with Bader's analysis of the density", "program": "our DFT code", "known_error": "In our tests on over 100 crystals, our DFT code's and VASP's mean charges of an element differed by 0.01 e in the median, and by about 0.3 e at most, in perchlorates, where our DFT code's match a calculation with all the electrons."}, "notes": ["A Bader charge is not an oxidation state: in a salt it's usually smaller, and in an alloy it also counts how the atoms share the space.", "Our own script averages the atoms' charges, and gives any maximum of the density on a bond between two like atoms of a non-metal or metalloid to those atoms.", "Electrons between the atoms, as in an electride, count as an atom's unless the density has a maximum there.", "The remaining notes are on the crystal's structure and ground state.", "r²SCAN puts Eu's filled 4f levels too high, which narrows the gap of a compound of divalent Eu or closes it, and its volume can be 5% too small. It also binds trivalent Eu too weakly, by about 0.6 eV for each Eu atom beyond its usual error, in our test against measurement.", "r²SCAN can give a metal moments that are too large, or that the real one lacks, and can choose the wrong order."], "caution": "The crystal's structure or ground state is in some doubt; see the notes after the results.", "structure": {"cell": {"a": 8.912, "c": 5.228}, "sites": [["Eu", "2a", 0, 0, 0], ["Mn", "8f", 0.25, 0.25, 0.25], ["Al", "8i", 0.3437, 0, 0], ["Al", "8j", 0.272, 0.5, 0]], "relaxed_in": "r²SCAN", "starting_structure": "a calculated one from the Open Quantum Materials Database"}, "values": {"mean_charges_e": {"Eu": 1.17, "Mn": -0.8, "Al": 0.25}, "mean_basin_volumes_Å3": {"Eu": 18.6, "Mn": 17.4, "Al": 14.9}}, "ground_state": {"method": "r²SCAN", "program": "our DFT code", "energy_above_hull_meV_per_atom": 12, "magnetic_order": "ferrimagnetic", "kind_of_order_is_decided_in_this_method": false}, "notes_on_the_results": {"notes": ["The remaining notes are on the crystal's structure and ground state.", "The magnetic order is undecided, since the lowest states are too close to rank with confidence.", "A non-collinear magnetic order, of which none was calculated, is likely to be lower."]}, "run_times": {"this_property": ["Our DFT code, r²SCAN single point with Bader charges (13 atoms, 648 k-points, spin-polarised): 66 s on 16 vCPUs (AMD EPYC)."]}}